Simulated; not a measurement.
{"formula": "La3FeGaS7", "space_group": "P6_3", "property": "infrared spectrum", "method": {"name": "r²SCAN, from the harmonic vibrations at Γ and the Born charges, with those charges from Berry phases, and with the electronic permittivity in HSE06", "program": "dft", "known_error": "In our tests of r²SCAN on 200 measured infrared and Raman lines of 41 crystals, half of the frequencies were within 1.6% and nine in ten within 7%, soft ones worst, but no intensity was compared with a measurement; none of those tests was on a magnet."}, "notes": ["By symmetry, the optical modes are 12E2, seen in Raman spectra alone; 11A + 11E1, seen in both Raman and infrared spectra; and 12B, seen in neither.", "Only a few kinds of bond are examined in naming a mode's motion, so it may also stretch others.", "The magnetic order has less symmetry than the atoms, and the modes are averaged over its domains, so any splitting that it causes is left out.", "The lines are at their harmonic, transverse frequencies. Stability away from Γ wasn't calculated. Intensities are areas, averaged over directions and for a mole of the formula as it's written. A relative one has the largest as 100, and is null where symmetry forbids the line. Brackets give the direction of the field that is absorbed. Only the main shares of the kinetic energy are given.", "The remaining notes are on the crystal's structure and ground state.", "r²SCAN can choose the wrong magnetic order, or give one to a crystal that really has none."], "caution": "Some of these results are doubtful; see the notes after them.", "values": {"infrared_active_lines": 22, "strongest_line_cm-1": 188, "its_intensity_km_per_mol": 1427, "total_intensity_km_per_mol": 5840, "highest_polar_longitudinal_frequency_cm-1": 392, "lines": [{"frequency_cm-1": 50, "symmetry": "A (∥ c)", "relative_intensity": 1, "raman_active": true, "kinetic_energy": "La 79%, S 17%"}, {"frequency_cm-1": 70, "symmetry": "E2", "relative_intensity": null, "raman_active": true, "kinetic_energy": "La 83%"}, {"frequency_cm-1": 71, "symmetry": "E1 (⊥ c)", "relative_intensity": 0, "raman_active": true, "kinetic_energy": "La 87%"}, {"frequency_cm-1": 78, "symmetry": "A (∥ c)", "relative_intensity": 4, "raman_active": true, "kinetic_energy": "Fe 49%, S 31%, La 18%"}, {"frequency_cm-1": 79, "symmetry": "E2", "relative_intensity": null, "raman_active": true, "kinetic_energy": "La 69%"}, {"frequency_cm-1": 80, "symmetry": "B", "relative_intensity": null, "raman_active": false, "kinetic_energy": "La 77%"}, {"frequency_cm-1": 86, "symmetry": "B", "relative_intensity": null, "raman_active": false, "kinetic_energy": "La 81%"}, {"frequency_cm-1": 93, "symmetry": "E1 (⊥ c)", "relative_intensity": 0, "raman_active": true, "kinetic_energy": "La 60%, Fe 22%"}, {"frequency_cm-1": 99, "symmetry": "E2", "relative_intensity": null, "raman_active": true, "kinetic_energy": "La 72%, Ga 18%"}, {"frequency_cm-1": 110, "symmetry": "E1 (⊥ c)", "relative_intensity": 0, "raman_active": true, "kinetic_energy": "S 32%, Ga 30%, La 19%"}, {"frequency_cm-1": 112, "symmetry": "E2", "relative_intensity": null, "raman_active": true, "kinetic_energy": "Fe 77%", "motion": "stretches Fe–S"}, {"frequency_cm-1": 121, "symmetry": "E2", "relative_intensity": null, "raman_active": true, "kinetic_energy": "La 40%, Ga 26%, S 21%"}, {"frequency_cm-1": 126, "symmetry": "E1 (⊥ c)", "relative_intensity": 28, "raman_active": true, "kinetic_energy": "S 45%, La 36%"}, {"frequency_cm-1": 136, "symmetry": "B", "relative_intensity": null, "raman_active": false, "kinetic_energy": "La 92%"}, {"frequency_cm-1": 137, "symmetry": "A (∥ c)", "relative_intensity": 14, "raman_active": true, "kinetic_energy": "Ga 35%, S 34%, La 31%", "motion": "shifts GaS₄ groups"}, {"frequency_cm-1": 146, "symmetry": "A (∥ c)", "relative_intensity": 59, "raman_active": true, "kinetic_energy": "S 55%, Fe 39%", "motion": "stretches Fe–S"}, {"frequency_cm-1": 148, "symmetry": "E1 (⊥ c)", "relative_intensity": 15, "raman_active": true, "kinetic_energy": "S 69%, La 17%"}, {"frequency_cm-1": 157, "symmetry": "B", "relative_intensity": null, "raman_active": false, "kinetic_energy": "Ga 38%, S 26%, La 26%"}, {"frequency_cm-1": 168, "symmetry": "E2", "relative_intensity": null, "raman_active": true, "kinetic_energy": "S 93%", "motion": "stretches Fe–S"}, {"frequency_cm-1": 168, "symmetry": "A (∥ c)", "relative_intensity": 0, "raman_active": true, "kinetic_energy": "La 84%"}, {"frequency_cm-1": 175, "symmetry": "B", "relative_intensity": null, "raman_active": false, "kinetic_energy": "Fe 67%, S 18%"}, {"frequency_cm-1": 180, "symmetry": "B", "relative_intensity": null, "raman_active": false, "kinetic_energy": "S 92%", "motion": "turns GaS₄ groups"}, {"frequency_cm-1": 188, "symmetry": "E1 (⊥ c)", "relative_intensity": 100, "raman_active": true, "kinetic_energy": "S 67%, Fe 23%", "motion": "stretches Fe–S"}, {"frequency_cm-1": 189, "symmetry": "E2", "relative_intensity": null, "raman_active": true, "kinetic_energy": "S 87%", "motion": "turns GaS₄ groups"}, {"frequency_cm-1": 191, "symmetry": "A (∥ c)", "relative_intensity": 3, "raman_active": true, "kinetic_energy": "S 78%", "motion": "turns GaS₄ groups"}, {"frequency_cm-1": 201, "symmetry": "E1 (⊥ c)", "relative_intensity": 17, "raman_active": true, "kinetic_energy": "S 93%", "motion": "turns GaS₄ groups"}, {"frequency_cm-1": 213, "symmetry": "E2", "relative_intensity": null, "raman_active": true, "kinetic_energy": "S 97%"}, {"frequency_cm-1": 218, "symmetry": "E1 (⊥ c)", "relative_intensity": 7, "raman_active": true, "kinetic_energy": "S 88%"}, {"frequency_cm-1": 218, "symmetry": "E2", "relative_intensity": null, "raman_active": true, "kinetic_energy": "S 93%"}, {"frequency_cm-1": 221, "symmetry": "A (∥ c)", "relative_intensity": 6, "raman_active": true, "kinetic_energy": "S 89%"}, {"frequency_cm-1": 234, "symmetry": "A (∥ c)", "relative_intensity": 20, "raman_active": true, "kinetic_energy": "S 83%", "motion": "bends GaS₄ groups"}, {"frequency_cm-1": 237, "symmetry": "B", "relative_intensity": null, "raman_active": false, "kinetic_energy": "S 85%", "motion": "stretches Fe–S"}, {"frequency_cm-1": 247, "symmetry": "B", "relative_intensity": null, "raman_active": false, "kinetic_energy": "S 96%"}, {"frequency_cm-1": 250, "symmetry": "E2", "relative_intensity": null, "raman_active": true, "kinetic_energy": "S 91%", "motion": "bends GaS₄ groups"}, {"frequency_cm-1": 251, "symmetry": "B", "relative_intensity": null, "raman_active": false, "kinetic_energy": "S 91%"}, {"frequency_cm-1": 253, "symmetry": "E1 (⊥ c)", "relative_intensity": 79, "raman_active": true, "kinetic_energy": "S 90%"}, {"frequency_cm-1": 266, "symmetry": "B", "relative_intensity": null, "raman_active": false, "kinetic_energy": "S 93%"}, {"frequency_cm-1": 268, "symmetry": "A (∥ c)", "relative_intensity": 5, "raman_active": true, "kinetic_energy": "S 96%", "motion": "stretches Fe–S"}, {"frequency_cm-1": 278, "symmetry": "E2", "relative_intensity": null, "raman_active": true, "kinetic_energy": "S 98%"}, {"frequency_cm-1": 289, "symmetry": "E1 (⊥ c)", "relative_intensity": 0, "raman_active": true, "kinetic_energy": "S 92%"}, {"frequency_cm-1": 333, "symmetry": "E1 (⊥ c)", "relative_intensity": 28, "raman_active": true, "kinetic_energy": "S 76%, Ga 23%", "motion": "stretches Ga–S antisymmetrically"}, {"frequency_cm-1": 341, "symmetry": "A (∥ c)", "relative_intensity": 0, "raman_active": true, "kinetic_energy": "S 98%", "motion": "stretches Ga–S symmetrically"}, {"frequency_cm-1": 343, "symmetry": "B", "relative_intensity": null, "raman_active": false, "kinetic_energy": "S 97%", "motion": "stretches Ga–S symmetrically"}, {"frequency_cm-1": 344, "symmetry": "E2", "relative_intensity": null, "raman_active": true, "kinetic_energy": "S 72%, Ga 27%", "motion": "stretches Ga–S antisymmetrically"}, {"frequency_cm-1": 377, "symmetry": "A (∥ c)", "relative_intensity": 18, "raman_active": true, "kinetic_energy": "S 78%, Ga 22%", "motion": "stretches Ga–S antisymmetrically"}, {"frequency_cm-1": 378, "symmetry": "B", "relative_intensity": null, "raman_active": false, "kinetic_energy": "S 76%, Ga 23%", "motion": "stretches Ga–S antisymmetrically"}]}, "structure": {"cell": {"a": 10.194, "c": 6.095}, "sites": [["La", "6c", 0.1426, 0.3738, 0], ["Fe", "2a", 0, 0, 0.207], ["Ga", "2b", "1/3", "2/3", 0.5801], ["S", "2b", "1/3", "2/3", 0.2133], ["S", "6c", 0.0886, 0.2287, 0.451], ["S", "6c", 0.0983, 0.5791, 0.7264]], "relaxed_in": "r²SCAN", "starting_structure": "a measured one from the Crystallography Open Database"}, "ground_state": {"method": "r²SCAN", "program": "dft", "energy_above_hull_meV_per_atom": 0, "magnetic_order": "antiferromagnetic", "kind_of_order_is_decided_in_this_method": false}, "notes_on_the_results": {"notes": ["The field's k-mesh was a little too coarse. So HSE06's response is corrected by half of the change that PBEsol+U shows from that mesh to a converged one, since HSE06's electronic permittivity changed by about that share in our tests. Uncorrected, the mean electronic permittivity is 6.22. In our tests HSE06's electronic permittivity was 5% below the measured one in MnO, and 7 to 25% below PBEsol+U's in four oxides.", "The Born charges, as means over directions and each element's atoms, are 4.32 for La, 1.92 for Fe, 2.63 for Ga and −2.50 for S. A line's dipole needn't follow from the mean Born charges, since their principal values run from 3.34 to 5.61 for La, from 1.53 to 2.70 for Fe and from −3.14 to −1.88 for S.", "The remaining notes are on the crystal's structure and ground state.", "The magnetic order is undecided, since the states that were compared may fill their orbitals differently.", "A distortion to a lower symmetry strains the crystal by up to 0.6% and shifts atoms by up to 0.04 Å, which is averaged out in the structure that is given.", "Without a U, the gap in r²SCAN of a compound with moments on an open d shell can be several times too narrow."]}, "run_times": {"this_property": ["r²SCAN finite-difference Γ-point phonons with their ground state (24 atoms, 45 k-points, spin-polarised): 2.1 h on 16 vCPUs (AMD EPYC).", "r²SCAN single point with Berry-phase polarisation, 73 runs (24 atoms, 96 k-points, spin-polarised): 4.7 to 12 min each on 16 vCPUs, summing to 7.6 h.", "HSE06 single point (24 atoms, 16 k-points, spin-polarised): 5.4 min on 16 vCPUs (AMD EPYC).", "HSE06 DFPT permittivity and Born charges with their ground state (24 atoms, 16 k-points, spin-polarised): 2.3 h on 32 vCPUs (AMD EPYC).", "PBEsol+U single point, 3 runs (spin-polarised): from 62 s (24 atoms, 80 k-points) to 2.0 min (48 atoms, 40 k-points) on 16 vCPUs, summing to 4.2 min.", "PBEsol+U search for the lowest filling of the orbitals, with its SCF unconverged (48 atoms, 4 k-points, spin-polarised, light settings): 8.3 min on 4 vCPUs (AMD EPYC).", "PBEsol+U single point with band energies, 2 runs (24 atoms, 80 k-points, spin-polarised): 95 s (bands at 53 k-points) and 2.1 min (bands at 60 k-points) on 16 vCPUs (AMD EPYC).", "PBEsol+U DFPT permittivity and Born charges with their ground state (24 atoms, 16 k-points, spin-polarised): 6.4 min on 16 vCPUs (AMD EPYC).", "PBEsol+U DFPT permittivity and Born charges with their ground state (24 atoms, 32 k-points, 256-point k-mesh for the field's response in a reduced basis, spin-polarised): 22 min on 32 vCPUs (Intel Xeon).", "Together these used 248 vCPU-hours."]}}